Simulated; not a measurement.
{"formula": "CsTlBr4", "space_group": "P2_12_12_1", "property": "Bader charges", "method": {"name": "r²SCAN+rVV10, with Bader's analysis of the density", "program": "our DFT code", "known_error": "In our tests on over 100 crystals, our DFT code's and VASP's mean charges of an element differed by 0.01 e in the median, and by about 0.3 e at most, in perchlorates, where our DFT code's match a calculation with all the electrons."}, "notes": ["Sites are numbered by element in the order of the structure's list, and are given only where an element's atoms differ by 0.05 e or more.", "A Bader charge is not an oxidation state: in a salt it's usually smaller, and in an alloy it also counts how the atoms share the space.", "Our own script averages the atoms' charges, and gives any maximum of the density on a bond between two like atoms of a non-metal or metalloid to those atoms.", "The values leave out spin–orbit coupling.", "The remaining notes are on the crystal's structure and ground state.", "The gap of a halide in r²SCAN+rVV10 is typically 25 to 35% too narrow, by our tests."], "structure": {"cell": {"a": 6.71, "b": 7.519, "c": 17.479}, "sites": [["Cs", "4a", 0.0909, 0.0413, 0.3674], ["Tl", "4a", 0.0826, 0.033, 0.6308], ["Br", "4a", 0.042, 0.0371, 0.1575], ["Br", "4a", 0.0815, 0.3022, 0.9574], ["Br", "4a", 0.0808, 0.6046, 0.7382], ["Br", "4a", 0.0891, 0.3263, 0.5507]], "relaxed_in": "r²SCAN+rVV10", "starting_structure": "a calculated one from the Materials Project"}, "values": {"mean_charges_e": {"Cs": 0.86, "Tl": 1.07, "Br": -0.48}, "charges_of_unlike_sites_e": {"Br1": -0.51, "Br2": -0.44, "Br3": -0.48, "Br4": -0.5}, "mean_basin_volumes_Å3": {"Cs": 39.3, "Tl": 23.3, "Br": 39.1}}, "ground_state": {"method": "r²SCAN+rVV10", "program": "our DFT code", "energy_above_hull_meV_per_atom": 4, "magnetic_order": "none"}, "run_times": {"this_property": ["Our DFT code, r²SCAN+rVV10 single point with Bader charges (24 atoms, 48 k-points): 30 s on 16 vCPUs (AMD EPYC)."]}}